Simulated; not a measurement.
{"formula": "Ba3ZnSb2O9", "space_group": "P6_3/mmc", "property": "the electronic and static permittivities, Born charges and optical vibrations at Γ", "method": {"name": "the dielectric response, starting from the crystal as relaxed in revPBE", "program": "our DFT code", "run_in": "revPBE", "as_run": ["Our DFT code calculated the response to a field and the vibrations at Γ by perturbation theory in revPBE, for the relaxed crystal."], "by_quantity": ["birefringence: revPBE, of the electrons alone, at long wavelengths; in size", "refractive index: revPBE, of the electrons alone, at long wavelengths"], "in_general": "Perturbation theory gives the electronic permittivity and, except in most magnets, the Born charges. Where it can't take the ground state's functional, another stands in. Harmonic vibrations give the ions' part. Against measurements, r²SCAN's electronic permittivity was typically 5% off (HSE06's 2%), at worst 31% high or 66% low, and the top frequency 3%. Across 120 crystals, r²SCAN's static permittivity was typically 4% off below 20, and 21% above. Our DFT code gives the electrons' response and force constants. A repeat uses VASP. Our own scripts take slopes where runs give only forces or Berry phases, impose symmetry and sum rules, find the modes, and apply Gonze and Lee's formulas."}, "notes": ["Our DFT code calculated the response to a field and the vibrations at Γ by perturbation theory in revPBE, for the relaxed crystal."], "caution": "Some of these results are doubtful; see the notes after them.", "structure": {"cell": {"a": 5.976, "c": 14.818}, "sites": [["Ba", "2b", 0, 0, 0.25], ["Ba", "4f", "1/3", "2/3", 0.0857], ["Zn", "2a", 0, 0, 0], ["Sb", "4f", "1/3", "2/3", 0.6524], ["O", "6h", 0.5184, 0.0368, 0.25], ["O", "12k", 0.1699, 0.3398, 0.5844]], "relaxed_in": "revPBE", "starting_structure": "a measured one from the Crystallography Open Database"}, "values": {"electronic_permittivity": 4.34, "static_permittivity": null, "refractive_index": 2.083, "birefringence": 0.047, "lowest_optical_vibration_at_Γ_in_cm⁻¹": -65, "highest_vibration_at_Γ_without_the_longitudinal_shift_in_cm⁻¹": 688, "highest_vibration_at_Γ_with_the_longitudinal_shift_in_cm⁻¹": 688}, "notes_on_the_results": {"notes": ["Electronic permittivity ε∞, with the ions held: 4.27 in the plane of a and b and 4.47 along c, with a mean of 4.34. Well below the gap and above the vibrations, the mean gives a refractive index of 2.083, and the birefringence is 0.047, with the higher index for a field along c.", "Born charges in e, as means over directions: Ba1 +2.76, Ba2 +2.84, Zn +2.94, Sb +4.07 (principal values +3.68, +3.68 and +4.85), O1 −2.10 (principal values −2.60, −2.00 and −1.70), O2 −2.21 (principal values −3.02, −1.81 and −1.79).", "The static permittivity is too unsure to count as a result. A vibration at Γ is imaginary, at 65i cm⁻¹, so in revPBE the crystal would distort, unless zero-point motion or heat holds it. The ions' response holds only at a minimum. Moving the atoms along the vibration at 65i cm⁻¹ would lower the space group to P6_3/m. As calculated, the static permittivity would be 30.6 in the plane of a and b and 39.4 along c, with a mean of 33.5.", "Optical vibrations at Γ, without the longitudinal shift, run from 65i to 688 cm⁻¹, and number 87. Other imaginary ones lie at 52i cm⁻¹. The lowest one's kinetic energy is 100% O, and the highest one's 94% O. With the field that a long polar wave brings, the polar vibrations reach 662 cm⁻¹ at most, so the highest frequency is still the 688 of one that isn't polar.", "By site, the lowest vibration's kinetic energy is 81% O2 and 19% O1."], "on_the_method": {"caveats": ["The static permittivity is too unsure to count as a result. A vibration at Γ is imaginary, at 65i cm⁻¹, so in revPBE the crystal would distort, unless zero-point motion or heat holds it.", "Other imaginary ones lie at 52i cm⁻¹."]}}, "run_times": {"this_calculation": ["Our DFT code, revPBE DFPT Γ-point phonons, permittivity and Born charges with their ground state (30 atoms, 50 k-points, 50-point k-mesh for the density and further k-points of its own for the field's response): 92 s on 16 vCPUs (AMD EPYC)."]}}